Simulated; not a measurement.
{"formula": "AlGeO3", "space_group": "P-31m", "property": "spin–orbit splittings at the band edges", "method": {"name": "r²SCAN with spin–orbit coupling", "program": "dft", "known_error": "In our tests on 11 semiconductors with no atom heavier than tellurium, r²SCAN's split-off energies were typically 5% under the measured ones (in Carrier and Wei, arXiv:cond-mat/0403409), while its gaps are usually too narrow, and its spin splittings have had only one test against measurement (Sakano et al., arXiv:1205.3005)."}, "notes": ["The bands, and so the gap, were made self-consistent with spin–orbit coupling, with no atom moved.", "The crystal has an inversion, which with time reversal keeps every level twofold, so no band's spins are split.", "The remaining notes are on the crystal's structure and ground state.", "The gap in r²SCAN is typically 20 to 30% too narrow, by our tests."], "structure": {"cell": {"a": 4.822, "c": 5.785}, "sites": [["Al", "2c", "1/3", "2/3", 0], ["Ge", "2e", 0, 0, 0.2916], ["O", "6k", 0.3446, 0, 0.1798]], "relaxed_in": "r²SCAN", "starting_structure": "a calculated one from the Open Quantum Materials Database"}, "values": {"r²SCAN_gap_without_the_coupling_eV": 4.1, "r²SCAN_gap_with_the_coupling_eV": 4.1, "valence_top_at": "A", "conduction_bottom_at": "A", "valence_spin_splitting_meV": 0, "valence_spin_splitting_coefficient_α_eV_Å": 0, "conduction_spin_splitting_meV": 0, "conduction_spin_splitting_coefficient_α_eV_Å": 0}, "ground_state": {"method": "r²SCAN", "program": "dft", "energy_above_hull_meV_per_atom": 19, "magnetic_order": "none"}, "notes_on_the_results": {"notes": ["Without the coupling, neither edge is a threefold level that lies clear of the other bands, so no split-off energy is given."]}, "run_times": {"this_property": ["r²SCAN+SOC single point with band energies (10 atoms, 81 k-points, with a search for the band edges over many further k-points): 6 s on 16 vCPUs (AMD EPYC)."]}}